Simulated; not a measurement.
{"formula": "LuTa3O9", "space_group": "P2_1/m", "property": "band gap under pressure", "method": {"name": "r²SCAN, from cells of slightly less and more volume with the shape and atoms relaxed, at 0 K", "program": "dft", "known_error": "In our tests of r²SCAN on nine mostly stiff crystals without moments, the gap's dE/d ln V was on average 1.0 eV from the measured one and its dE/dP 7 meV per GPa, though a soft crystal's error per GPa can be many times that."}, "notes": ["The slopes leave out spin–orbit coupling, which can change them.", "The remaining notes are on the crystal's structure and ground state.", "In a wide-gap oxide of Ti, V, Nb, Ta, Mo or W, the gap in r²SCAN is typically 0 to 15% below the measured edge of absorption, by our tests."], "caution": "The crystal's structure or ground state is in some doubt; see the notes after the results.", "structure": {"cell": {"a": 5.192, "b": 7.406, "c": 8.219, "beta": 92.52}, "sites": [["Lu", "2e", 0.0325, 0.25, 0.4344], ["Ta", "2a", 0, 0, 0], ["Ta", "4f", 0.4715, 0.0079, 0.6968], ["O", "2e", 0.1049, 0.25, 0.9771], ["O", "2e", 0.3269, 0.25, 0.651], ["O", "2e", 0.4158, 0.25, 0.313], ["O", "4f", 0.1443, 0.5673, 0.7829], ["O", "4f", 0.2557, 0.5461, 0.4669], ["O", "4f", 0.3292, 0.5588, 0.1187]], "relaxed_in": "r²SCAN", "starting_structure": "a calculated one from the Materials Project"}, "values": {"gap_slope_with_pressure_meV_per_GPa": 23.0, "gap_slope_with_log_volume_eV": -3.54, "least_direct_gap_slope_with_log_volume_eV": -2.14, "hydrostatic_bulk_modulus_GPa": 154}, "ground_state": {"method": "r²SCAN", "program": "dft", "energy_above_hull_meV_per_atom": 5, "band_gap_eV": 3.94, "band_gap_with_spin_orbit_eV": 3.88, "magnetic_order": "none"}, "notes_on_the_results": {"notes": ["With 2% less and more volume (steps of 0.02 in ln V), and the shape and atoms relaxed, the pressure changes by +3.23 and −2.93 GPa, which is a bulk modulus of 154 GPa. Each 1% of volume changes a by 0.35%, b by 0.30% and c by 0.36%, and the angles too.", "The r²SCAN gap changes by +69 meV when squeezed and by −72 meV when stretched, so dE/d ln V is −3.54 eV and dE/dP is 23.0 meV per GPa.", "The least direct gap changes by +42 meV when squeezed and by −43 meV when stretched, so its dE/d ln V is −2.14 eV and its dE/dP is 13.9 meV per GPa.", "The remaining notes are on the crystal's structure and ground state.", "Learned potentials relaxed some other structures of this formula and put them higher, and DFT didn't calculate them, so one may still be lower."]}, "run_times": {"this_property": ["r²SCAN relaxation in a fixed cell, 7 runs (26 atoms, 126 k-points): from 26 s (4 steps) to 53 s (5 steps) on 16 vCPUs (AMD EPYC), summing to 4.3 min.", "r²SCAN single point with band energies, 3 runs (26 atoms, 36 k-points, bands at 55 k-points): 10 to 15 s each on 16 vCPUs (AMD EPYC), summing to 40 s.", "Together these used 80 vCPU-minutes."]}}